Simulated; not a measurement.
{"formula": "Ta2Cr3B4", "space_group": "P2_1/c", "property": "electric field gradients and quadrupole couplings", "method": {"name": "r²SCAN", "program": "dft", "known_error": "In our tests on 74 crystals, 83 quadrupole couplings of various elements lay typically 10% from the measured ones, and within 25% four times in five, though small ones can be far off."}, "notes": ["The gradients are for atoms at rest. Vzz is the tensor's principal value of largest size. A coupling is the size of eQVzz/h, for the isotope's tabulated quadrupole moment Q (Stone, IAEA, INDC(NDS)-0833, 2021). A site's number counts its element's sites in the structure's order.", "Spin–orbit coupling is left out, which can move the gradients at and beside Ta. In our tests it moved some heavy elements' by next to nothing, and Bi's in Bi₂Se₃ by over half."], "caution": "Some of these results are doubtful; see the notes after them.", "values": {"sites": {"Ta": {"Vzz_1e21_V_per_m2": 10.7, "asymmetry": 0.32, "isotope": "181Ta", "quadrupole_coupling_size_MHz": 823, "highest_NQR_line_MHz": 175}, "Cr1": {"Vzz_1e21_V_per_m2": -1.98, "asymmetry": 0.51, "isotope": "53Cr", "quadrupole_coupling_size_MHz": 7.19, "highest_NQR_line_MHz": 3.75}, "Cr2": {"Vzz_1e21_V_per_m2": -1.5, "asymmetry": 0.82, "isotope": "53Cr", "quadrupole_coupling_size_MHz": 5.44, "highest_NQR_line_MHz": 3.01}, "B1": {"Vzz_1e21_V_per_m2": 0.31, "asymmetry": 0.51, "Vzz_axis": "at 13° to its shortest bond (to B)", "isotope": "11B", "quadrupole_coupling_size_MHz": 0.308, "highest_NQR_line_MHz": 0.161}, "B2": {"Vzz_1e21_V_per_m2": -0.42, "asymmetry": 0.67, "Vzz_axis": "at 81° to its shortest bond (to B)", "isotope": "11B", "quadrupole_coupling_size_MHz": 0.415, "highest_NQR_line_MHz": 0.223}}}, "structure": {"cell": {"a": 5.763, "b": 5.775, "c": 5.622, "beta": 108.16}, "sites": [["Ta", "4e", 0.3047, 0.1715, 0.4241], ["Cr", "2a", 0, 0, 0], ["Cr", "4e", 0.2489, 0.6798, 0.2512], ["B", "4e", 0.0006, 0.1145, 0.6167], ["B", "4e", 0.4261, 0.5351, 0.6231]], "relaxed_in": "r²SCAN", "starting_structure": "a calculated one from the Alexandria database"}, "ground_state": {"method": "r²SCAN", "program": "dft", "energy_above_hull_meV_per_atom": 0, "magnetic_order": "none"}, "notes_on_the_results": {"notes": ["By Löwdin's projections, B1's p orbital along the axis of Vzz holds 0.85 electrons, and the two across it 0.93 each on average; B2's p orbital along the axis of Vzz holds 0.94 electrons, and the two across it 0.88 each on average. These counts move charge from anions to cations, so they compare only between sites with like neighbours, and to about 0.03 electron. In our tests an imbalance of under 0.2 electron followed the gradient poorly.", "At Ta, Cr1 and Cr2, a coarser mesh of k-points may change the gradient by up to a quarter, or by 0.04 × 10²¹ V/m² where it is small.", "Where the asymmetry is near 1, Vzz's sign and axis say little."]}, "run_times": {"this_property": ["r²SCAN single point with electric field gradients, 2 runs (18 atoms): 14 s (504 k-points) and 26 s (1,056 k-points) on 16 vCPUs (AMD EPYC).", "r²SCAN single point (18 atoms, 504 k-points): 21 s on 16 vCPUs (AMD EPYC).", "Together these used 16 vCPU-minutes."]}}